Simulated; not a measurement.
{"formula": "YCuZnAs2", "space_group": "P3m1", "property": "surface energy and band edges", "of": {"face": "(1 0 -1 2)", "terminations": ["As, with Zn at 0.20 Å beneath it as cut", "As, with YCu at 0.32 Å beneath it as cut"]}, "method": {"name": "r²SCAN on a slab, with HSE06 for the band edges that are marked so", "program": "dft", "known_error": "In our tests on ten faces, ionisation energies were on average 0.4 eV off in HSE06 and 0.8 in r²SCAN, and up to 1.1 and 1.7 too low (MgO), and seven faces' affinities 0.3 and 0.4 eV off on average, and up to 0.9 and 1.2; the surface energy is untested."}, "notes": ["The slab's two sides differ, so its energy and stress are their means, and any pair of numbers is in the order of the terminations.", "The slab is bare and stoichiometric. A learned potential (PET-OMat) chose its cut and starting positions, from which r²SCAN relaxed it, with its middle held. A reconstruction may have been missed."], "caution": "The crystal's structure or ground state is in some doubt; see the notes after the results.", "values": {"mean_surface_energy_J_per_m2": 0.67, "ionisation_energy_eV": [4.13, 3.88], "electron_affinity_eV": [3.92, 3.67], "ionisation_energy_hse06_eV": [4.3, 4.08], "electron_affinity_hse06_eV": [3.84, 3.62], "mean_tensile_surface_stress_averaged_over_directions_N_per_m": 0.1, "outer_atoms_move_out_from_slab_middle_A": [{"As": 0.09}, {"As": 0.05}]}, "structure": {"cell": {"a": 4.092, "c": 6.717}, "sites": [["Y", "1a", 0, 0, 0], ["Cu", "1b", "1/3", "2/3", 0.3427], ["Zn", "1c", "2/3", "1/3", 0.6059], ["As", "1b", "1/3", "2/3", 0.731], ["As", "1c", "2/3", "1/3", 0.2377]], "relaxed_in": "r²SCAN", "starting_structure": "a calculated one from the Materials Project", "slab": {"atoms": 45, "thickness_A": 21.9, "surface_cell": {"a": 4.09, "b": 9.76, "gamma": 90.0}}}, "ground_state": {"method": "r²SCAN", "program": "dft", "energy_above_hull_meV_per_atom": 9, "magnetic_order": "none"}, "notes_on_the_results": {"notes": ["The cut breaks 5.0 Cu–As (2.47 to 2.61 Å), 5.0 Y–As (2.85 to 2.97 Å) and 5.0 Zn–As (2.47 to 2.51 Å) bonds per nm², besides 5.0 Cu–Zn (2.95 Å) and 5.0 Y–Cu (3.30 Å) contacts, for the two new faces together.", "The remaining notes are on the crystal's structure and ground state.", "In r²SCAN, a gap as narrow as this crystal's is often half the real one, or less."]}, "run_times": {"this_property": ["The learned potential PET-OMat, first guess at the structure, which DFT may not use (5 atoms): 11 s on 4 vCPUs (AMD EPYC).", "The learned potential PET-OMat, screening and relaxations of candidate slabs, 5 runs (at most 128 atoms): from 26 s (1 face) to 2.9 min (12 faces) on 16 vCPUs (AMD EPYC), summing to 5.5 min.", "r²SCAN single point, 15 runs: from 17 s (30 atoms, 21 k-points, cell with vacuum) to 5.0 min (45 atoms, 70 k-points, cell with vacuum) on 16 vCPUs, summing to 21 min.", "r²SCAN single point, 11 runs: from 5 s (5 atoms, 294 k-points) to 80 s (5 atoms, 2,268 k-points) on 4 vCPUs (AMD EPYC), summing to 5.1 min.", "r²SCAN relaxation in a fixed cell, 7 runs (cell with vacuum): from 22 s (30 atoms, 16 k-points, 5 steps) to 2.3 min (45 atoms, 36 k-points, 2 steps) on 16 vCPUs, summing to 8.4 min.", "r²SCAN single point with band energies, 3 runs (45 atoms, cell with vacuum): from 3.7 min (21 k-points, bands at 24 k-points) to 4.7 min (84 k-points, bands at 21 k-points) on 16 vCPUs (Intel Xeon), summing to 12 min.", "r²SCAN single point with band energies, 2 runs (5 atoms, bands at 1 k-point): 5 s (196 k-points) and 5 s (240 k-points) on 4 vCPUs (AMD EPYC).", "HSE06 single point with band energies (5 atoms, 196 k-points, bands at 5 k-points): 29 s on 16 vCPUs (AMD EPYC).", "HSE06 single point, 3 runs (30 atoms, cell with vacuum): from 1.8 min (9 k-points) to 2.7 min (15 k-points) on 16 vCPUs, summing to 7.2 min.", "Together these used 15 vCPU-hours.", "These runs were for 5 cuts of its faces together."]}}